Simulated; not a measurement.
{"formula": "VAu3", "space_group": "P4/mmm", "property": "Mössbauer parameters", "of": {"nucleus": "197Au"}, "method": {"name": "r²SCAN", "program": "dft", "known_error": "Those of linear gold(I) were 11 to 38% too small, and those of square-planar gold(III) up to 1.9 mm/s off, most of all where the measured one is near zero. These runs use the DFT code's usual PAW data, as the ground state did."}, "notes": ["The hyperfine field rests on the calculated magnetic order, leaves out its orbital and dipolar parts, which can be as large, and isn't given as a value. It has hardly been tested at this nucleus, and may be several times off.", "Spin–orbit coupling is left out, which can move the gradients at and beside Au. In our tests it moved some heavy elements' by next to nothing, and Bi's in Bi₂Se₃ by over half.", "The gradients are those of the magnetic state, whose order, uneven filling of the orbitals or slight distortion can give a site a gradient or an asymmetry that the structure's symmetry forbids.", "The line was fitted to shifts from −1.47 to +2.45 mm/s, so one outside that range may be further off.", "The remaining notes are on the crystal's structure and ground state.", "r²SCAN can give a metal moments that are too large, or that the real one lacks, and can choose the wrong order."], "values": {"sites": {"Au1": {"isomer_shift_mm_per_s": null, "quadrupole_splitting_mm_per_s": 1.04, "Vzz_1e21_V_per_m2": 9.81, "asymmetry": 0, "Vzz_axis": "along c", "contact_hyperfine_field_T": null}, "Au2": {"isomer_shift_mm_per_s": null, "quadrupole_splitting_mm_per_s": -0.37, "Vzz_1e21_V_per_m2": -3.5, "asymmetry": 0, "Vzz_axis": "along c", "contact_hyperfine_field_T": null}}}, "structure": {"cell": {"a": 2.905, "c": 7.985}, "sites": [["V", "1a", 0, 0, 0], ["Au", "1b", 0, 0, 0.5], ["Au", "2h", 0.5, 0.5, 0.2337]], "relaxed_in": "r²SCAN", "starting_structure": "a calculated one from the Alexandria database"}, "ground_state": {"method": "r²SCAN", "program": "dft", "energy_above_hull_meV_per_atom": 0, "magnetic_order": "antiferromagnetic"}, "notes_on_the_results": {"notes": ["The parameters are for atoms at rest. Velocities are for the γ ray of 77.3 keV. The splitting has the sign of eQVzz, for the ground level's tabulated quadrupole moment Q of +547 mb (Stone, IAEA, INDC(NDS)-0833, 2021). A site's number counts its element's sites in the structure's order.", "At Au1 the isomer shift comes out as +0.42 mm/s.", "At Au1 the calculation gives a contact hyperfine field of size 22.8 T.", "At Au2 the isomer shift comes out as +2.71 mm/s.", "At Au2 the calculation gives a contact hyperfine field of zero.", "By Löwdin's projections in the DFT code, Au1's d orbitals hold 9.78 electrons, and dxy + dx²−y² − (dxz + dyz)/2 − dz² is 0.00, with z along the axis of Vzz; Au2's d orbitals hold 9.67 electrons, and dxy + dx²−y² − (dxz + dyz)/2 − dz² is +0.02, with z along the axis of Vzz. These counts move charge from anions to cations, so they compare only between sites with like neighbours, and to about 0.03 electron. A positive imbalance makes Vzz more positive, but uneven p orbitals, which aren't counted, often outweigh it.", "The isomer shift is against a source in Pt, from the density at the nucleus by a straight line that is fitted to the measured shifts of 12 sites. It misses those by nearly a fifth of their range, so the shift isn't given as a value."]}, "run_times": {"this_property": ["r²SCAN single point with electric field gradients (8 atoms, 2,744 k-points, spin-polarised): 1.8 min on 16 vCPUs (Intel Xeon).", "r²SCAN single point with electric field gradients on a coarser k-mesh as a check (8 atoms, 1,352 k-points, spin-polarised): 90 s on 4 vCPUs (Intel Xeon).", "r²SCAN single point (8 atoms, 648 k-points, spin-polarised): 50 s on 4 vCPUs (AMD EPYC).", "Together these used 37 vCPU-minutes."]}}